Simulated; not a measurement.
{"formula": "CdBeTe2", "space_group": "Pna2_1", "property": "lattice thermal conductivity", "of": {"temperature_K": 600}, "method": {"name": "the phonons' Boltzmann equation with three-phonon, four-phonon and isotope scattering, and wave-like tunnelling between branches, on forces from r²SCAN+rVV10", "program": "The DFT code, phono3py 4.13 and FourPhonon 1.3, with our own scripts for the force constants", "known_error": "In our test of r²SCAN near 300 K on 44 crystals that are bonded in three dimensions, it lay typically 13% above single crystals' measured values and 50% above polycrystals', and one in ten was off by a factor of 2."}, "notes": ["Cd and Be are ordered here on sites with like surroundings, over which a real sample may mix them at random. The conductivity is the ordered model's. Scattering by disorder is left out, so the disordered alloy's may be several times lower, above all where it mixes unlike masses.", "The conductivity is a mean over directions, for the perfect lattice as it is at 0 K, whether or not that survives to this temperature.", "The force constants were fitted to the forces in 86 randomly displaced supercells, with Born charges found by perturbation theory with r²SCAN.", "The strongest bonds set the cubic forces' share, which says little of a loosely held atom.", "The carriers' medians are weighted by the heat that each mode carries, and that of the free path needn't be the product of the other two. These medians follow whichever modes still carry the heat, so more scattering can raise them.", "Branches are counted from the lowest at each wavevector.", "The phonons' mesh has 441 wavevectors, and a listed mode's share of the heat is that of all its equivalent wavevectors together. The modes nearest Γ also stand for the longer waves that the mesh misses, so their shares, and those of the lowest frequencies, depend on the mesh. The four-phonon rates are sampled at random, so the lifetime and share of a mode that is scattered mostly that way can be far off.", "Tunnelling between branches is in the conductivity, and is left out of the shares of the heat and of the medians.", "An element's sites are numbered in the order in which the structure lists them.", "Wavevectors q are in the reciprocal axes of the conventional cell.", "The values leave out spin–orbit coupling.", "The remaining notes are on the crystal's structure and ground state.", "The gap in r²SCAN+rVV10 is typically 20 to 30% too narrow, by our tests.", "With spin–orbit coupling a gap in r²SCAN+rVV10 is usually too narrow, so it needn't be nearer the real one than the gap without."], "structure": {"cell": {"a": 7.326, "b": 8.611, "c": 7.044}, "sites": [["Cd", "4a", 0.0871, 0.1232, 0], ["Be", "4a", 0.0735, 0.6261, 0.0023], ["Te", "4a", 0.0592, 0.6021, 0.6542], ["Te", "4a", 0.1062, 0.1479, 0.602]], "relaxed_in": "r²SCAN+rVV10", "starting_structure": "a calculated one from the Alexandria database"}, "values": {"conductivity_W_per_m_K": 2.6, "conductivity_by_axis_W_per_m_K": {"a": 2.4, "b": 2.7, "c": 2.7}, "isotopically_pure_conductivity_W_per_m_K": 2.6, "conductivity_in_100_nm_grains_W_per_m_K": 1.4, "conductivity_by_axis_within_one_100_nm_grain_W_per_m_K": {"a": 1.3, "b": 1.6, "c": 1.4}, "frequency_below_which_heat_is_carried_in_100_nm_grains_cm-1": {"50%": 36, "90%": 114}, "percent_of_heat_by_the_lowest_three_branches_in_100_nm_grains": 60, "lattice_thermal_diffusivity_mm2_per_s": 1.8, "isochoric_heat_capacity_MJ_per_m3_K": 1.45, "heat_carriers": {"median_free_path_nm": 110, "median_speed_km_per_s": 1.8, "median_lifetime_ps": 43, "percent_of_heat_capacity_that_carries_half_the_heat": 0.39}, "frequency_below_which_heat_is_carried_cm-1": {"50%": 27, "90%": 89}, "percent_of_heat_by_frequency_cm-1": {"0 to 20": 31, "20 to 40": 46, "40 to 60": 10, "60 to 80": 2, "80 to 100": 3, "100 to 120": 4, "over 120": 4}, "percent_of_heat_by_branch": {"1": 31, "2": 26, "3": 21, "4": 1, "5": 2, "6": 2, "7 to 48": 17}, "modes_that_carry_the_most_heat": [{"branch": 2, "at": "q = (0, 0, 1/9)", "equivalent_wavevectors": 2, "frequency_cm-1": 10, "speed_km_per_s": 1.8, "lifetime_ps": 330, "percent_of_heat": 3.0}, {"branch": 3, "at": "q = (0, 1/7, 1/9)", "equivalent_wavevectors": 4, "frequency_cm-1": 28, "speed_km_per_s": 3.6, "lifetime_ps": 45, "percent_of_heat": 3.0}, {"branch": 3, "at": "q = (0, 1/7, 0)", "equivalent_wavevectors": 2, "frequency_cm-1": 21, "speed_km_per_s": 3.8, "lifetime_ps": 69, "percent_of_heat": 2.9}, {"branch": 3, "at": "q = (1/7, 0, 1/9)", "equivalent_wavevectors": 4, "frequency_cm-1": 30, "speed_km_per_s": 3.4, "lifetime_ps": 44, "percent_of_heat": 2.9}, {"branch": 1, "at": "q = (1/7, 0, 0)", "equivalent_wavevectors": 2, "frequency_cm-1": 12, "speed_km_per_s": 1.9, "lifetime_ps": 220, "percent_of_heat": 2.8}, {"branch": 3, "at": "q = (0, 0, 1/9)", "equivalent_wavevectors": 2, "frequency_cm-1": 22, "speed_km_per_s": 4.1, "lifetime_ps": 59, "percent_of_heat": 2.8}, {"branch": 1, "at": "q = (0, 1/7, 0)", "equivalent_wavevectors": 2, "frequency_cm-1": 11, "speed_km_per_s": 1.9, "lifetime_ps": 240, "percent_of_heat": 2.6}, {"branch": 3, "at": "q = (1/7, 0, 0)", "equivalent_wavevectors": 2, "frequency_cm-1": 24, "speed_km_per_s": 3.5, "lifetime_ps": 55, "percent_of_heat": 2.6}], "heat_capacity_weighted_anharmonic_linewidth_percent_of_frequency": 2.2, "that_linewidth_without_four_phonon_scattering_percent": 1.2, "cubic_forces_at_classical_thermal_displacements_percent_of_harmonic": 29, "four_phonon_percent_of_heat_carrying_phonons_scattering": 18, "tunnelling_percent_of_conductivity": 5}, "ground_state": {"method": "r²SCAN+rVV10", "program": "dft", "energy_above_hull_meV_per_atom": 18, "magnetic_order": "none"}, "notes_on_the_results": {"notes": ["The conductivity would be 26% higher without four-phonon scattering, and 1% lower in the relaxation-time approximation.", "Our own correction for the longest sound waves, which phono3py's mesh samples poorly, gives 17% of the conductivity.", "The grains' walls are taken to scatter every phonon. The conductivity in grains includes 0.12 W/(m K) of tunnelling, which was calculated again with the walls' scattering added to the modes' widths. The values by axis within one grain include tunnelling.", "Tunnelling isn't calculated again for the mean values without four-phonon scattering and with one isotope of each element, but is held at 0.12 W/(m K).", "By the fitted force constants, the lowest optical mode at Γ is 40 cm⁻¹, moving the atoms mostly along b, with 54% of its kinetic energy on Te (34% on Te2 and 21% on Te1) and 45% on Cd; and the lowest mode of the waves that double the cell, at q = (1/2, 0, 0), is 33 cm⁻¹, moving the atoms mostly along b, with 56% of its kinetic energy on Te (30% on Te2 and 26% on Te1) and 43% on Cd. Under 40 cm⁻¹ the fit can be off by tens of cm⁻¹, and can hide a weak instability. A mode can be low because its atoms are heavy, so these shares needn't show which atom is held most loosely.", "A separate calculation of its harmonic spectrum, by frozen waves, found no imaginary mode at its own wavevectors."]}, "run_times": {"this_property": ["Drawing of randomly displaced supercells: 2 s on 4 vCPUs (AMD EPYC).", "r²SCAN+rVV10 single point, 90 runs: from 11 s (48 atoms, 4 k-points) to 56 s (80 atoms, 12 k-points) on 16 vCPUs, summing to 33 min.", "r²SCAN DFPT permittivity and Born charges with their ground state (16 atoms, 36 k-points, further k-points of its own for the field's response): 63 s on 16 vCPUs (AMD EPYC).", "phono3py and FourPhonon, phonon Boltzmann transport with three-phonon scattering and randomly sampled four-phonon processes, after a fit of force constants to given forces (16 atoms, 441 three-phonon q-points): 4.0 min on 16 vCPUs (AMD EPYC).", "Together these used 10 vCPU-hours."]}}